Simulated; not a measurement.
{"formula": "LaPdGa3", "space_group": "I-4m2", "property": "relaxed structure and formation energy", "method": {"name": "r²SCAN", "program": "dft", "known_error": "On alloys and other crystals with few anions or none in our tests, it missed measured formation enthalpies by 0.05 eV per atom and volumes by 1.5% on average. Its competing phases and elements may have used any of our builds. Put on one zero, their energies agreed within 0.13 meV per atom in nine of ten, but about one magnetic run in fifty ended in another state."}, "notes": ["A learned potential took the relaxation's first steps, and DFT finished it. No distortion of lower symmetry was looked for, except any that an order of spins or orbitals brings, so the crystal may be unstable against one.", "The hull is built from a list of measured and predicted phases of these elements, in the same method. Most of those were relaxed by a learned potential and then loosely by DFT, which in a few left the potential's cell as it was.", "In our tests the cohesive energies of 22 transition metals missed by 0.4 eV per atom on average, and a compound carries its elements' errors in proportion.", "The states at the Fermi level are averaged over about 0.1 eV.", "A label such as Ga1 counts that element's sites, in the structure's order.", "The formation energy is relative to double hcp La, fcc Pd (ferromagnetic in r²SCAN, unlike the real metal; the moments lower that metal by about 10 meV per Pd atom) and α-Ga.", "The relaxed crystal is itself among the listed phases, one from the Materials Project."], "values": {"formation_energy_eV_per_atom": -0.769, "energy_above_hull_meV_per_atom": 47, "cohesive_energy_eV_per_atom": 4.08, "band_gap_eV": 0.0, "states_at_fermi_level_per_eV_per_atom": 0.38, "unenhanced_sommerfeld_coefficient_mJ_per_K2_per_mol_of_atoms": 0.89, "density_g_per_cm3": 7.67, "volume_Å3_per_atom": 19.68, "magnetic_order": "none", "dimensions_of_bonding": 3, "is_polar": false, "nearest_neighbours_Å": {"Ga–Ga": 2.52, "Pd–Ga": 2.56, "La–Ga": 3.29}, "neighbours": {"La": "12 Ga (8 at 3.29 and 4 at 3.42 Å) and 4 Pd at 3.42 Å", "Pd": "8 Ga (4 at 2.56 and 4 at 3.04 Å) and 4 La at 3.42 Å [distorted cuboctahedron]", "Ga1": "4 Ga at 2.56 Å, 4 Pd at 3.04 Å and 4 La at 3.42 Å [distorted cuboctahedron]", "Ga2": "3 Ga (1 at 2.52 and 2 at 2.56 Å), 2 Pd at 2.56 Å and 4 La at 3.29 Å"}, "lowest_mixture_of_other_formulas": [{"formula": "La2Pd3Ga5", "space_group": "Ibam", "share_of_atoms": 0.5, "formation_energy_eV_per_atom": -0.854, "structure_is_from": "Alexandria"}, {"formula": "La2PdGa7", "space_group": "P4mm", "share_of_atoms": 0.5, "formation_energy_eV_per_atom": -0.704, "structure_is_by_analogy": true}], "energy_above_that_mixture_meV_per_atom": 10}, "structure": {"cell": {"a": 4.304, "c": 10.622}, "sites": [["La", "2a", 0, 0, 0], ["Pd", "2c", 0, 0.5, 0.25], ["Ga", "2d", 0, 0.5, 0.75], ["Ga", "4e", 0, 0, 0.3813]], "relaxed_in": "r²SCAN", "before_relaxation": {"source": "a calculated one from the Materials Project", "space_group": "I-4m2", "cell": {"a": 4.301, "c": 10.634}, "sites": [["La", "2a", 0, 0, 0], ["Pd", "2c", 0, 0.5, 0.25], ["Ga", "2d", 0, 0.5, 0.75], ["Ga", "4e", 0, 0, 0.3815]]}}, "notes_on_the_results": {"notes": ["The crystal lies 47 meV per atom above another structure of this formula, one built by analogy in space group Cmcm. That structure has a formation energy of −0.816 eV per atom and 19.8 Å³ per atom, and is listed with 10 atoms in its primitive cell. On its own mesh of k-points, that structure's gap is zero in r²SCAN.", "No lower state came from starting with parallel or opposed spins."]}, "run_times": {"relaxation_and_ground_state": ["The learned potential PET-MAD, first guess at the structure, which DFT may not use (5 atoms): 9 s on 4 vCPUs (AMD EPYC).", "r²SCAN single point, 10 runs: from 5 s (5 atoms, 392 k-points, light settings) to 19 s (10 atoms, 200 k-points, spin-polarised, light settings) on 4 vCPUs, summing to 1.7 min.", "r²SCAN single point (10 atoms, 256 k-points, spin-polarised, light settings): 36 s on 16 vCPUs (AMD EPYC).", "r²SCAN relaxation (5 atoms, 400 k-points, 5 steps): 11 s on 4 vCPUs (Intel Xeon).", "r²SCAN single point with band energies (5 atoms, 512 k-points, bands at 199 k-points): 16 s on 4 vCPUs (Intel Xeon).", "Together these used 19 vCPU-minutes."]}}